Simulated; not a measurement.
{"reaction": "SbH2(NEtMe) → SbH2 + NEtMe", "what": "Loss of NEtMe from (ethylmethylamido)dihydridoantimony as a radical, in the gas", "ligands": {"NEtMe": "ethylmethylamido"}, "about": "Each species is calculated as one uncharged molecule in vacuum, in its lowest form found, whatever its form in a real solid, liquid or vapour. Molecules are chosen to fill series, and some have never been made.", "series": ["Loss of NEtMe from MH2(NEtMe) as a radical, in the gas", "Loss of X from SbH2X as a radical, in the gas", "Loss of NEtMe from Sb(NEtMe)Z2 as a radical, in the gas"], "method": {"program": "The DFT code, in Gaussian basis sets, with all electrons and scalar relativity (X2C).", "structures": "Shapes, conformers and spins were searched with the learned potential OrbMol-v2. The lowest few of each spin were then relaxed in PBE0-D3(BJ), which also gave the harmonic vibrations. That used x2c-TZVPPall on C and H, and the energies' basis on other atoms.", "energies": "Single points on those structures, each with a search for lower electronic states, in x2c-TZVPPall (quadruple zeta from K on) with added diffuse functions, and with no counterpoise correction. Open shells are unrestricted, and so is a singlet where that lowers it. Each species has the spin that is lowest in ωB97M-V, which is the main method. ωB97M(2) is a double hybrid.", "CCSD(T)": "On restricted Hartree–Fock orbitals, in x2c-TZVPPall, plus MP2's change on going to x2c-QZVPPall with added diffuse functions. Hf to Hg instead have cc-pwCVTZ-PP and cc-pwCVQZ-PP, with core potentials. The valence is correlated, with any shells just under it, and the rest is frozen. It isn't extrapolated to a complete basis.", "thermal_terms": "An ideal gas at 1 bar, of rigid rotors with PBE0-D3(BJ)'s unscaled harmonic vibrations. The entropy of modes under about 100 cm⁻¹ is damped by Grimme's formula. Only one conformer counts, so entropies and free energies of floppy molecules are rough. All the methods share these terms, and the spin–orbit shift.", "charges_and_bond_orders": "Intrinsic charges and spin populations come from the DFT code's own form of intrinsic atomic orbitals, and bond orders are Wiberg–Mayer indices in similar orbitals.", "spin_orbit_coupling": "Its shift is that of self-consistent two-component PBE0, in a triple-zeta basis with spin–orbit core potentials on heavy atoms. A light degenerate radical has its first-order lowering instead, and a free F, Cl or Br atom has its hydride's shift plus that lowering (an atom's from the DFT code's built-in PBE atom)."}, "check_against_measurements": "This reaction counts as unchecked, as the check had too few cases like it. On 36 measured main-group bond enthalpies (nearly all to H, halogens or alkyls, and none of them to Ga or In), ωB97M-V is off by a mean of 10 kJ/mol (3.1%), and passes the marks that were set beforehand.", "check_of_the_search": "Of 139 random reactions that were searched again, with 2.5 times the effort and other random starts, 0 of 263 species and 2 of 32 saddles came out over 4 kJ/mol lower. The largest fall in a barrier was 41 kJ/mol (13%). The reaction enthalpies moved by a mean of 0.1 kJ/mol (0.04%). That leaves out 1 whose repeat hadn't ended.", "products_less_reactants": {"enthalpy_at_298_K_kJ_per_mol": {"ωB97M-V": 197.7, "PBE0-D3(BJ)": 191.2, "r²SCAN-D4": 177.1, "ωB97M(2)": 209.3, "CCSD(T)": 205.6}, "agreement": "The 5 values agree on its sign. They span 32 kJ/mol, or 16% of ωB97M-V's.", "its_parts_kJ_per_mol": {"ωB97M-V electronic energy": 212.6, "spin–orbit shift": -0.9, "PBE0-D3(BJ) zero-point energy": -18.8, "heating to 298 K": 4.9}, "PBE0-D3(BJ)_entropy_at_298_K_J_per_mol_K": 176, "ωB97M-V_Gibbs_energy_at_1_bar_kJ_per_mol": {"298 K": 145, "500 K": 110, "700 K": 76}, "D3(BJ)_dispersion's_part_of_PBE0's_value_kJ_per_mol": 14.2}, "the_broken_bond_in_PBE0-D3(BJ)": {"ligand": "NEtMe", "distances_Å": {"Sb–N": 2.03}, "bond_order": 0.88, "relaxed_force_constant_N_per_m": 253, "ligand's_intrinsic_charge_e": -0.32, "ligand's_Bader_charge_e": -0.5, "electronic_energy_to_part_the_unrelaxed_fragments_kJ_per_mol": 216, "their_relaxation_afterwards_kJ_per_mol": {"the rest": 0, "the ligand": -11}}, "ceilings_on_the_rate": {"method": "A rough ceiling, as no path was searched: the equilibrium constant, times the rate at which the two products would rejoin if every collision of hard spheres 5 Å across did so, and at most kT/h. A barrier to rejoining, a change of spin or the need to line up makes the real rate lower, perhaps by powers of ten. It's the forward rate alone, in the high-pressure limit, so a small molecule at a reactor's pressure can be far slower, and a surface far faster. The rates aren't checked against measurements, and an error of 10 kJ/mol changes one 8-fold at 300 °C. The methods share their entropies, whose error can be tenfold too, and isn't in the spread.", "200 °C": {"log10_of_the_rate_per_s": {"ωB97M-V": -2.9, "PBE0-D3(BJ)": -2.2, "r²SCAN-D4": -0.6, "ωB97M(2)": -4.2, "CCSD(T)": -3.8}, "spread_across_methods_in_powers_of_ten": 3.6, "in_ωB97M-V": {"set_by": "the products' parting", "ΔH_kJ_per_mol": 197, "log10_of_the_prefactor_of_exp(−ΔH/RT)_per_s": 18.9}}, "300 °C": {"log10_of_the_rate_per_s": {"ωB97M-V": 0.8, "PBE0-D3(BJ)": 1.4, "r²SCAN-D4": 2.7, "ωB97M(2)": -0.2, "CCSD(T)": 0.1}, "spread_across_methods_in_powers_of_ten": 2.9, "in_ωB97M-V": {"set_by": "the products' parting", "ΔH_kJ_per_mol": 196, "log10_of_the_prefactor_of_exp(−ΔH/RT)_per_s": 18.7}}, "400 °C": {"log10_of_the_rate_per_s": {"ωB97M-V": 3.5, "PBE0-D3(BJ)": 4.0, "r²SCAN-D4": 5.1, "ωB97M(2)": 2.6, "CCSD(T)": 2.8}, "spread_across_methods_in_powers_of_ten": 2.5, "in_ωB97M-V": {"set_by": "the products' parting", "ΔH_kJ_per_mol": 195, "log10_of_the_prefactor_of_exp(−ΔH/RT)_per_s": 18.6}}}, "species": [{"species": "SbH2(NEtMe)", "name": "(ethylmethylamido)dihydridoantimony", "formula": "C3H10NSb", "spin": "singlet", "starts_relaxed": {"by the learned potential": 32, "by DFT, until clearly higher": 3}, "in_PBE0-D3(BJ)": {"bonds_to_the_centre": [{"ligand": "H", "count": 1, "distances_Å": {"Sb–H": 1.713}, "bond_order": 0.96, "relaxed_force_constant_N_per_m": 222, "ligand's_intrinsic_charge_e": -0.11}, {"ligand": "H", "count": 1, "distances_Å": {"Sb–H": 1.729}, "bond_order": 0.93, "relaxed_force_constant_N_per_m": 204, "ligand's_intrinsic_charge_e": -0.14}, {"ligand": "NEtMe", "count": 1, "distances_Å": {"Sb–N": 2.03}, "bond_order": 0.88, "relaxed_force_constant_N_per_m": 253, "ligand's_intrinsic_charge_e": -0.32}], "angles_degrees": {"H–Sb–H": [90], "H–Sb–N": [93, 98]}, "centre's_charge_e": {"intrinsic": 0.57, "Bader": 1.2}, "dipole_moment_D": 0.68, "highest_filled_level_eV": -6.23, "orbital_gap_eV": 5.62, "zero_point_energy_kJ_per_mol": 324.9, "entropy_at_298_K_J_per_mol_K": 373, "strongest_harmonic_infrared_bands_[cm⁻¹,km/mol]": [[1872, 208], [1945, 181], [2971, 71], [3038, 59], [3110, 58]], "atoms_Å": "Sb 0.000 0.000 0.000; H -1.199 0.919 -0.807; H 0.442 1.395 0.921; C 3.576 -0.175 -0.434; C 2.520 -0.616 -1.437; N 1.331 0.212 -1.517; C 1.568 1.545 -2.022; H 3.942 0.831 -0.650; H 4.433 -0.851 -0.453; H 3.175 -0.174 0.584; H 2.967 -0.651 -2.439; H 2.207 -1.639 -1.206; H 2.155 1.487 -2.946; H 2.105 2.205 -1.325; H 0.618 2.025 -2.260"}}, {"species": "SbH2", "name": "antimony dihydride", "formula": "H2Sb", "spin": "doublet", "⟨S²⟩_in_ωB97M-V": 0.754, "starts_relaxed": {"by the learned potential": 8, "by DFT, until clearly higher": 3}, "in_PBE0-D3(BJ)": {"bonds_to_the_centre": [{"ligand": "H", "count": 2, "distances_Å": {"Sb–H": 1.712}, "bond_order": 0.99, "relaxed_force_constant_N_per_m": 225, "ligand's_intrinsic_charge_e": -0.09}], "angles_degrees": {"H–Sb–H": [90]}, "centre's_charge_e": {"intrinsic": 0.17, "Bader": 0.66}, "centre's_intrinsic_spin_population": 1.05, "dipole_moment_D": 0.24, "highest_filled_level_eV": -6.38, "orbital_gap_eV": 3.27, "zero_point_energy_kJ_per_mol": 28.4, "entropy_at_298_K_J_per_mol_K": 235, "strongest_harmonic_infrared_bands_[cm⁻¹,km/mol]": [[839, 34], [1955, 329]], "atoms_Å": "Sb 0.000 0.000 0.000; H -0.379 -0.362 1.630; H 1.387 -0.999 0.090"}}, {"species": "NEtMe", "name": "ethylmethylaminyl radical", "formula": "C3H8N", "smiles": "CC[N]C", "spin": "doublet", "⟨S²⟩_in_ωB97M-V": 0.754}], "run_times": ["search over shapes, conformers and spins, with the learned potential OrbMol-v2, 3 runs (3 to 15 atoms): 14 to 72 s each on 4 vCPUs (AMD EPYC, Intel Xeon).", "PBE0-D3(BJ) relaxations and vibrations, in the DFT code (15 atoms): 173 s on 8 vCPUs (AMD EPYC).", "single points in four functionals, with PBE0's charges and bond orders, in the DFT code (15 atoms): 92 s on 8 vCPUs (AMD EPYC).", "PBE0-D3(BJ) relaxations and vibrations, in the DFT code, 2 runs (3 to 12 atoms): 32 to 41 s each on 4 vCPUs (AMD EPYC).", "single points in four functionals, with PBE0's charges and bond orders, in the DFT code, 2 runs (3 to 12 atoms): 16 to 47 s each on 4 vCPUs (AMD EPYC).", "PBE0 single points without and with spin–orbit coupling, in the DFT code, 3 runs (3 to 15 atoms): 6 to 33 s each on 4 vCPUs (AMD EPYC).", "CCSD(T) in a triple-zeta basis, and MP2 in a quadruple-zeta one, in the DFT code (15 atoms): 97 s on 16 vCPUs (AMD EPYC).", "CCSD(T) in a triple-zeta basis, and MP2 in a quadruple-zeta one, in the DFT code (3 atoms): 6 s on 4 vCPUs (AMD EPYC).", "CCSD(T) in a triple-zeta basis, and MP2 in a quadruple-zeta one, in the DFT code (12 atoms): 94 s on 8 vCPUs (AMD EPYC).", "PBE0-D3(BJ) single points of the two unrelaxed fragments, in the DFT code (3 atoms): 8 s on 4 vCPUs (AMD EPYC)."]}